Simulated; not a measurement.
{"formula": "NaF", "space_group": "Fm-3m", "property": "relaxed structure and ground state", "method": {"name": "MS2", "program": "VASP 6.6.1", "in_general": "The crystal is relaxed with density functional theory in VASP, a plane-wave PAW code, using MS2, a meta-GGA functional, with spin. DFT starts from a learned potential's guess (PET-MAD or PET-OMat) where that lies near the starting structure, and from the starting structure too where the guess goes far. A few collinear magnetic orders are tried wherever a moment survives, and the relaxation keeps the starting symmetry unless such an order lowers it. All this is at 0 K, for perfectly ordered crystals, without zero-point energy, spin–orbit coupling, a Hubbard U or long-range dispersion forces. VASP gives the energies, forces and stresses, and our own optimiser moves the atoms and the cell, with the stress corrected for the finite cutoff. In our tests, runs on one structure settled in states up to 0.17 eV per atom apart, and volumes were up to 8% too small."}, "values": {"volume_Å3_per_atom": 12.19, "density_g_per_cm3": 2.86, "formation_energy_eV_per_atom": -2.704, "band_gap_eV": 6.74, "least_direct_gap_eV": 6.74, "magnetic_order": "none"}, "structure": {"cell": {"a": 4.603}, "sites": [["Na", "4a", 0, 0, 0], ["F", "4b", 0.5, 0.5, 0.5]], "relaxed_in": "MS2", "starting_structure": "a measured one from the Crystallography Open Database", "before_relaxation": {"space_group": "Fm-3m", "cell": {"a": 4.634}, "sites": [["Na", "4a", 0, 0, 0], ["F", "4b", 0.5, 0.5, 0.5]]}}, "measured": ["Measured at 303 K: a = 4.634 Å (Deshpande, Acta Crystallographica, 1961; COD 9007457). The relaxed volume is 2.0% smaller."], "notes_on_the_results": {"notes": ["Relaxed NaF: space group Fm-3m, 2 atoms in the primitive cell, 12.19 Å³ per atom, 2.86 g/cm³", "Neighbours: Na has 6 F at 2.30 Å [NaF₆ octahedron]. F has 6 Na at 2.30 Å. The shortest Na–Na distance is 3.25 Å.", "Formation energy: −2.704 eV per atom, from bcc Na (space group Im-3m) and F₂ molecules.", "Magnetism: no moments survive from a start with parallel spins.", "Band gap (MS2): 6.74 eV, direct, at Γ."]}, "run_times": {"this_calculation": ["VASP, MS2 single point, 2 runs (2 atoms): 16 s (9×9×9 k-mesh) and 20 s (6×6×6 k-mesh, spin-polarised, light settings) on 4 vCPUs (AMD EPYC).", "The learned potential PET-OMat, finite-difference Hessian to precondition DFT's relaxation (2 atoms): 15 s on 4 vCPUs (AMD EPYC).", "VASP, MS2 relaxation (2 atoms, 6×6×6 k-mesh, 3 steps): 46 s on 4 vCPUs (AMD EPYC).", "VASP, MS2 single point with band energies (2 atoms, 7×7×7 k-mesh, bands at 98 k-points): 39 s on 4 vCPUs (AMD EPYC).", "Together these used 9.1 vCPU-minutes."]}}